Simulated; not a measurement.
{"material": "amorphous SiO₂/largely crystalline HfO₂ with an oxide layer of 75% Lu and 25% Ba", "family": "dipole layers between amorphous silica and largely crystalline hafnia", "design": {"dopant": "Lu", "codopant": "Ba", "share": 25}, "added_cations_1e14_per_cm2": {"Ba": 1.81, "Lu": 5.44}, "method": "Learned potentials made this structure. NEP89 quenched the two films, and PET-MAD relaxed them, and then, with every mass set to 25 u, melted the middle of the stack at 5000 K, held it at 3200 K for 4.5 ps, cooled it to 1400 K in 9 ps and then to 100 K, and relaxed it. r²SCAN at 500 eV (PAW, Γ point, dipole correction) then relaxed it for up to 12 steps, towards 0.12 eV/Å. Atoms tagged 0 stayed where the potentials put them, and those tagged 2 moved as one body. The undoped stacks' and crystalline oxides' values were calculated beforehand in the DFT code, with the same PAW files. A threshold shift is the vacuum step of a blank, which is the same stack with a layer of HfO₂, less this stack's.", "check_against_measurements": "This method missed its check: for six elements, differences between mean shifts were 0.32 V off, where 0.25 was allowed and predicting no change gives 0.44. That supports a large change's direction, and not its size. The other quantities are unchecked. No measured shift was compared for Ba. No measured shift was compared for Lu.", "limits": "There is no silicon channel, gate metal or fixed charge, and the layer was put at the interface by hand. The potentials have no explicit long-range electrostatics. PET-MAD's energies favour large dipoles more than r²SCAN's do, so it probably exaggerates differences between layers. The slab's free faces can set its gap. The melt's height is fixed by an assumed volume for each oxide, which the added thickness mostly repeats.", "note": "This is one small glass. Its step scatters from glass to glass by 0.6 to 1.2 V, depending on the layer, so only the mean of many is a prediction. A state's shares are as the DFT code divides it among the atoms, and another division would give other shares.", "zero_of_the_shifts": "The blank only adds HfO₂ to HfO₂, which should shift nothing, yet its vacuum step lies 0.26 ± 0.05 V from that of the stack with no layer, for an unknown cause. So the zero of these shifts is unsure by about that much, and those from the blank were mostly more negative than the measured ones.", "threshold_shift_of_all_cells_V": {"mean": -0.548, "standard_error": 0.073, "cells": 128, "mean_from_the_stack_with_no_layer": -0.284}, "r2SCAN": {"vacuum_step_hafnia_less_silica_eV": -1.869, "slab_gap_eV": 4.114, "highest_filled_state_shares": {"O": 0.89, "Si": 0.02, "Hf": 0.02, "Lu": 0.07, "Ba": 0.01}, "lowest_empty_state_shares": {"O": 0.43, "Si": 0.0, "Hf": 0.56, "Lu": 0.01, "Ba": 0.0}, "threshold_shift_V": -0.13, "largest_force_left_eV_per_angstrom": 0.072, "dopants": {"Ba": {"effective_coordination_number": 4.31, "oxygen_bond_angstrom": 2.656, "share_of_its_oxygens_on_Si": 0.5, "share_of_its_oxygens_on_Hf": 0.62}, "Lu": {"effective_coordination_number": 5.09, "oxygen_bond_angstrom": 2.211, "share_of_its_oxygens_on_Si": 0.3, "share_of_its_oxygens_on_Hf": 0.67}}, "Si_O_Si_bridges": 43, "oxygens_on_one_Si": 10, "O_O_bonds": 0}, "HSE06_on_that_structure": {"vacuum_step_hafnia_less_silica_eV": -2.023, "slab_gap_eV": 5.177}, "structure_from_the_learned_potentials": {"cell_angstrom": [10.5, 10.5, 29.0], "elements": "O O O O Si O O Si O O O Si O O Si O O Si O O O O O O O O O O Si O Si O Si O O Si O Si O O O O Si O Si O O Si O O Si Si Si O O Si O O O O O Si Si O Si Si O Si Si Si O O O O O O O O O O O Hf Hf O Hf Hf O O O O O O O O O O O O O Hf O Hf O Hf O O O Hf O O O O Hf O O O O O Hf O Hf O Hf Hf Hf Hf Hf Hf Hf Hf O O O Hf Hf O O Hf O O O Hf O Hf O O Lu O O Ba Lu O Lu O O O Ba O O O Lu Lu Lu", "tags": "1011110101001111001100110100100110001000100101010101011100000001010010011121111122212121112221212222221212111222111122121121111121221222222211121111111111111111111", "positions_angstrom": [[1.042, 1.874, 9.779], [8.316, 8.392, 5.296], [4.779, 6.203, 11.828], [1.7, 1.251, 12.35], [1.617, 2.341, 11.216], [8.702, 2.205, 12.051], [6.318, 6.711, 5.117], [4.492, 3.257, 17.003], [1.421, 1.264, 5.371], [6.004, 9.241, 10.124], [6.534, 1.057, 5.796], [5.37, 5.598, 5.809], [3.637, 9.909, 9.983], [4.354, 5.129, 9.424], [7.381, 9.046, 10.967], [0.503, 3.491, 11.754], [9.181, 1.003, 5.437], [1.27, 0.757, 8.668], [7.262, 10.282, 12.033], [5.502, 3.674, 11.367], [0.269, 9.429, 5.572], [5.67, 9.144, 5.604], [7.728, 7.597, 11.702], [3.103, 7.463, 8.982], [2.613, 5.385, 7.412], [4.799, 4.691, 17.804], [7.86, 4.992, 7.973], [8.038, 2.604, 7.154], [5.286, 5.163, 10.755], [3.978, 0.631, 5.572], [2.709, 4.539, 6.028], [9.243, 6.237, 9.871], [2.521, 8.734, 9.94], [3.137, 3.019, 6.325], [5.168, 0.045, 7.869], [8.206, 8.943, 8.196], [1.303, 9.704, 9.322], [0.126, 0.5, 5.954], [1.202, 4.577, 5.435], [2.591, 0.856, 7.741], [3.104, 2.929, 11.006], [9.595, 8.329, 7.617], [6.825, 8.054, 5.878], [6.789, 5.603, 10.32], [2.78, 1.459, 6.24], [5.229, 1.4, 10.121], [8.992, 4.563, 5.634], [8.104, 6.156, 11.027], [10.44, 6.802, 5.643], [4.642, 1.523, 12.716], [10.389, 5.257, 6.116], [8.412, 0.738, 12.821], [3.793, 6.082, 8.252], [9.663, 10.272, 12.827], [9.262, 3.649, 9.802], [4.611, 2.317, 11.346], [3.939, 5.173, 5.14], [8.042, 10.459, 7.63], [7.034, 8.044, 7.507], [0.086, 0.824, 7.567], [4.993, 6.322, 7.209], [9.786, 8.22, 6.002], [7.77, 4.099, 6.623], [8.469, 9.087, 9.779], [9.235, 4.966, 8.842], [5.046, 10.426, 9.48], [6.305, 4.276, 5.965], [5.329, 0.082, 6.246], [9.385, 3.523, 11.411], [7.97, 1.132, 6.518], [10.423, 5.112, 7.751], [2.298, 8.342, 11.524], [2.004, 6.88, 16.851], [1.672, 3.6, 19.339], [5.683, 7.057, 23.829], [9.85, 7.076, 20.309], [8.454, 10.08, 16.446], [4.532, 3.524, 20.296], [9.559, 10.405, 20.253], [4.73, 6.97, 20.171], [8.446, 1.806, 22.067], [1.726, 8.803, 23.455], [4.312, 0.054, 22.356], [8.292, 7.265, 16.019], [9.559, 3.556, 22.356], [8.487, 4.448, 18.507], [5.724, 5.3, 21.873], [8.222, 3.483, 16.835], [0.714, 8.697, 15.373], [7.182, 5.895, 18.719], [8.125, 7.052, 23.881], [2.873, 0.054, 23.88], [3.197, 5.304, 22.068], [10.173, 5.595, 18.034], [0.432, 7.056, 23.827], [7.117, 1.056, 18.57], [5.683, 3.553, 23.831], [0.475, 8.802, 21.87], [2.874, 3.553, 23.883], [1.725, 5.303, 23.455], [8.124, 0.053, 23.879], [6.978, 8.802, 23.456], [9.963, 1.119, 17.902], [1.726, 1.801, 23.455], [2.113, 0.089, 16.924], [0.474, 5.304, 21.869], [4.696, 0.148, 20.158], [5.359, 8.742, 19.608], [1.712, 0.021, 19.746], [3.196, 1.805, 22.067], [8.448, 8.803, 22.066], [8.445, 5.305, 22.065], [0.057, 10.427, 16.336], [0.483, 1.032, 14.846], [3.146, 3.767, 16.24], [3.932, 9.092, 18.227], [8.124, 3.555, 23.883], [5.724, 1.796, 21.873], [3.564, 5.851, 16.352], [0.473, 1.795, 21.871], [10.32, 6.934, 16.376], [10.23, 8.799, 18.013], [6.976, 1.802, 23.457], [0.658, 8.518, 19.815], [8.552, 10.098, 18.553], [0.807, 5.316, 19.747], [5.62, 5.182, 19.673], [6.603, 8.463, 16.047], [4.311, 3.555, 22.359], [5.805, 2.002, 19.803], [2.874, 7.053, 23.881], [5.724, 8.801, 21.873], [6.933, 8.789, 18.473], [9.562, 0.054, 22.354], [6.976, 5.303, 23.457], [3.196, 8.804, 22.066], [0.433, 3.556, 23.825], [4.311, 7.056, 22.356], [5.684, 0.055, 23.829], [0.432, 0.054, 23.827], [1.888, 7.008, 19.666], [3.181, 0.369, 18.555], [4.93, 7.352, 16.498], [9.562, 7.054, 22.354], [6.997, 3.565, 19.685], [5.634, 2.886, 15.962], [1.19, 10.01, 13.273], [5.963, 8.373, 14.138], [10.27, 5.484, 15.129], [1.292, 3.423, 14.472], [2.935, 8.781, 16.115], [4.385, 2.029, 18.125], [3.894, 7.58, 13.017], [7.537, 1.124, 14.144], [3.328, 9.448, 14.128], [8.686, 4.93, 12.05], [7.729, 5.041, 14.756], [5.761, 10.333, 15.989], [3.296, 6.226, 14.479], [9.664, 3.733, 20.101], [0.412, 1.92, 19.678], [5.452, 10.496, 13.876], [7.265, 1.527, 16.298]]}, "structure_after_r2SCAN": {"cell_angstrom": [10.5, 10.5, 29.0], "elements": "O O O O Si O O Si O O O Si O O Si O O Si O O O O O O O O O O Si O Si O Si O O Si O Si O O O O Si O Si O O Si O O Si Si Si O O Si O O O O O Si Si O Si Si O Si Si Si O O O O O O O O O O O Hf Hf O Hf Hf O O O O O O O O O O O O O Hf O Hf O Hf O O O Hf O O O O Hf O O O O O Hf O Hf O Hf Hf Hf Hf Hf Hf Hf Hf O O O Hf Hf O O Hf O O O Hf O Hf O O Lu O O Ba Lu O Lu O O O Ba O O O Lu Lu Lu", "tags": "1011110101001111001100110100100110001000100101010101011100000001010010011121111122212121112221212222221212111222111122121121111121221222222211121111111111111111111", "positions_angstrom": [[1.047, 1.888, 9.76], [8.316, 8.392, 5.296], [4.815, 6.148, 11.857], [1.68, 1.301, 12.319], [1.644, 2.384, 11.174], [8.75, 2.246, 12.049], [6.318, 6.711, 5.117], [4.386, 3.226, 16.822], [1.421, 1.264, 5.371], [5.99, 9.212, 10.128], [6.534, 1.057, 5.796], [5.37, 5.598, 5.809], [3.632, 9.905, 9.975], [4.362, 5.144, 9.425], [7.38, 9.065, 10.964], [0.54, 3.555, 11.684], [9.181, 1.003, 5.437], [1.27, 0.757, 8.668], [7.226, 10.343, 11.977], [5.571, 3.669, 11.291], [0.269, 9.429, 5.572], [5.67, 9.144, 5.604], [7.762, 7.628, 11.705], [3.105, 7.468, 8.966], [2.613, 5.385, 7.412], [4.692, 4.656, 17.629], [7.86, 4.992, 7.973], [8.038, 2.604, 7.154], [5.323, 5.167, 10.73], [3.978, 0.631, 5.572], [2.709, 4.539, 6.028], [9.262, 6.252, 9.853], [2.51, 8.736, 9.904], [3.137, 3.019, 6.325], [5.168, 0.045, 7.869], [8.206, 8.943, 8.196], [1.296, 9.707, 9.303], [0.126, 0.5, 5.954], [1.202, 4.577, 5.435], [2.591, 0.856, 7.741], [3.136, 2.941, 10.937], [9.595, 8.329, 7.617], [6.825, 8.054, 5.878], [6.805, 5.67, 10.297], [2.78, 1.459, 6.24], [5.249, 1.383, 10.104], [8.992, 4.563, 5.634], [8.128, 6.194, 11.01], [10.44, 6.802, 5.643], [4.653, 1.601, 12.688], [10.389, 5.257, 6.116], [8.407, 0.765, 12.758], [3.793, 6.082, 8.252], [9.626, 10.255, 12.675], [9.251, 3.644, 9.781], [4.639, 2.341, 11.291], [3.939, 5.173, 5.14], [8.042, 10.459, 7.63], [7.034, 8.044, 7.507], [0.086, 0.824, 7.567], [4.993, 6.322, 7.209], [9.786, 8.22, 6.002], [7.77, 4.099, 6.623], [8.465, 9.106, 9.776], [9.235, 4.966, 8.842], [5.049, 10.41, 9.474], [6.305, 4.276, 5.965], [5.329, 0.082, 6.246], [9.414, 3.558, 11.383], [7.97, 1.132, 6.518], [10.423, 5.112, 7.751], [2.259, 8.358, 11.484], [1.888, 6.837, 16.716], [1.48, 3.561, 19.143], [5.495, 7.038, 23.658], [9.678, 7.067, 20.137], [8.302, 9.989, 16.305], [4.355, 3.499, 20.128], [9.388, 10.377, 20.09], [4.548, 6.951, 20.001], [8.257, 1.787, 21.896], [1.537, 8.784, 23.285], [4.124, 0.035, 22.186], [8.176, 7.223, 15.89], [9.371, 3.537, 22.185], [8.318, 4.485, 18.374], [5.536, 5.282, 21.702], [8.092, 3.523, 16.704], [0.62, 8.654, 15.205], [7.016, 5.926, 18.618], [7.937, 7.033, 23.711], [2.685, 0.035, 23.709], [3.008, 5.285, 21.897], [10.024, 5.581, 17.877], [0.244, 7.037, 23.657], [6.982, 1.011, 18.454], [5.495, 3.534, 23.66], [0.287, 8.783, 21.7], [2.685, 3.534, 23.713], [1.537, 5.284, 23.285], [7.936, 0.034, 23.709], [6.789, 8.784, 23.286], [9.763, 1.088, 17.709], [1.538, 1.782, 23.285], [1.954, 0.05, 16.779], [0.286, 5.285, 21.699], [4.521, 0.127, 19.993], [5.179, 8.718, 19.435], [1.544, 0.031, 19.583], [3.008, 1.786, 21.896], [8.259, 8.784, 21.896], [8.257, 5.286, 21.895], [-0.078, 10.359, 16.174], [0.365, 0.98, 14.711], [3.061, 3.752, 16.038], [3.757, 9.082, 18.073], [7.936, 3.536, 23.712], [5.535, 1.777, 21.703], [3.456, 5.833, 16.202], [0.285, 1.776, 21.701], [10.206, 6.896, 16.213], [10.114, 8.766, 17.855], [6.788, 1.783, 23.287], [0.51, 8.495, 19.662], [8.401, 10.03, 18.39], [0.64, 5.286, 19.586], [5.45, 5.163, 19.516], [6.518, 8.45, 15.942], [4.122, 3.536, 22.189], [5.638, 1.982, 19.636], [2.685, 7.034, 23.71], [5.536, 8.782, 21.702], [6.761, 8.755, 18.314], [9.374, 0.036, 22.184], [6.788, 5.284, 23.287], [3.008, 8.785, 21.896], [0.245, 3.537, 23.655], [4.123, 7.037, 22.186], [5.495, 0.036, 23.658], [0.244, 0.035, 23.657], [1.725, 6.978, 19.542], [3.018, 0.364, 18.397], [4.821, 7.339, 16.372], [9.374, 7.035, 22.184], [6.823, 3.548, 19.506], [5.553, 2.831, 15.82], [1.162, 9.981, 13.128], [5.881, 8.391, 14.014], [10.142, 5.46, 14.974], [1.132, 3.369, 14.398], [2.825, 8.748, 15.968], [4.235, 2.012, 17.949], [3.892, 7.612, 12.918], [7.561, 1.153, 14.092], [3.277, 9.49, 14.018], [8.702, 4.956, 12.016], [7.583, 5.016, 14.596], [5.687, 10.338, 15.895], [3.201, 6.296, 14.354], [9.488, 3.73, 19.95], [0.207, 1.893, 19.494], [5.394, 10.527, 13.809], [7.217, 1.53, 16.224]]}, "run_times": ["melt and quench of 2 cells with the learned potential PET-MAD, 64 runs (163 atoms): 1,997 to 6,034 s each on 4 vCPUs (AMD EPYC, Intel Xeon).", "r²SCAN relaxation, 128 runs (163 atoms): 150 to 2,032 s each on 16 vCPUs (AMD EPYC, Intel Xeon).", "HSE06 single point, 4 runs (163 atoms): 460 to 1,134 s each on 16 vCPUs (AMD EPYC, Intel Xeon)."]}